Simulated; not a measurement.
{"formula": "LiGaSi2O6", "space_group": "C2/c", "property": "point defect", "of": {"defect": "Ga on Si's site"}, "method": {"name": "HSE06 supercell at one k-point, with the atoms held where r²SCAN left them after a search in PBEsol, and corrected for its size", "program": "VASP 6.6.1, with our DFT code for the band gap and the permittivities, and pydefect 0.10.1 for the correction"}, "notes": ["Charges from +3 to −1 were calculated, in a supercell of 80 atoms whose images lie 9.6 Å apart. There, at one mean-value k-point, away from Γ, VASP relaxed 21 defect structures with PBEsol, and then, with r²SCAN, the best at each charge that the defect held. A relaxation stops, often at its first step in the second functional, once it is predicted to gain under 4 meV more in the first or 8 meV in the second, and that gain is counted. One that runs out of steps may have up to 50 meV left. The size correction (after Kumagai and Oba) uses a static permittivity of 7.3 to 9.6 by axis.", "No charge more negative than −1 was calculated, so any level at which this Ga takes electrons into its own s shell is missing. Only the nearest neighbours are listed, so longer bonds may be left out.", "The remaining notes are on the crystal's structure and ground state.", "The gap in r²SCAN is typically 20 to 30% too narrow, by our tests."], "caution": "Some of these results are doubtful; see the notes after them.", "structure": {"cell": {"a": 9.563, "b": 8.594, "c": 5.274, "beta": 110.34}, "sites": [["Li", "4e", 0, 0.243, 0.25], ["Ga", "4e", 0, 0.5987, 0.25], ["Si", "8f", 0.2026, 0.0912, 0.7383], ["O", "8f", 0.114, 0.4159, 0.1444], ["O", "8f", 0.133, 0.2616, 0.6707], ["O", "8f", 0.1432, -0.0034, 0.4537]], "relaxed_in": "r²SCAN", "starting_structure": "a measured one from the Crystallography Open Database"}, "values": {"host_band_gap_eV": 6.51, "stable_charges": null, "transition_levels": [{"charges": "+2/0", "above_valence_band_eV": null, "below_conduction_band_eV": null}, {"charges": "0/-1", "above_valence_band_eV": 1.35, "below_conduction_band_eV": 5.17}]}, "ground_state": {"method": "r²SCAN", "program": "our DFT code", "energy_above_hull_meV_per_atom": 13, "magnetic_order": "none"}, "notes_on_the_results": {"notes": ["The perfect crystal gains by a distortion that a defect or a carrier set off in another calculation, so it is probably unstable at 0 K, and these numbers are for the undistorted form.", "VASP then ran HSE06 on four of the defect's structures and on the perfect cell, with the atoms held. Those are the states that were stable in r²SCAN or might become so, and the hybrid hasn't tested any other charge. The valence-band top is the perfect cell's highest level, moved by r²SCAN's step from its k-point to the true top, and the gap of 6.5 eV is HSE06's by our DFT code.", "The study in r²SCAN has these doubts. The closed shell at a charge of +1 came out unstable beside a stable open one, from whose structure it wasn't started. So a lower form or spin of it may have been missed, and its energy and levels aren't settled. The hybrid ran only on its structures, so a level beside a charge of +1 isn't settled here either.", "As the Fermi level rises through the gap, the defect's charge seems to go from +2 to 0, then −1. (+2/0) isn't settled, and came out 0.68 eV above the valence-band top and 5.83 eV below the conduction-band bottom. It takes more than one electron at once (negative U), and there the charge +1 lies 0.23 eV higher. (0/−1) lies 1.35 eV above the valence-band top and 5.17 eV below the conduction-band bottom.", "Counting from the valence-band top, the study from r²SCAN's energies, in the same gap, has (+2/0) at 0.56 eV; (0/−1) at 1.45 eV. Not all of that study's levels are settled.", "At a charge of −1, it has 4 O at 1.78 to 1.85 Å, where Si had 4 O at 1.60 to 1.65 Å, and 3 O atoms have moved 0.6 to 0.7 Å off their sites. At a charge of 0, with one unpaired electron and 79% of the atoms' spin on one O, it has 4 O at 1.81 to 1.87 Å, where Si had 4 O at 1.60 to 1.65 Å, and lies 0.3 Å off the site, and 3 O atoms have moved 0.6 to 0.7 Å off their sites. At a charge of +2, with one unpaired electron and 66% of the atoms' spin on one O, it has 4 O at 1.75 to 1.91 Å, where Si had 4 O at 1.60 to 1.65 Å (of which 1 O is now 2.58 Å away), and lies 1.3 Å off the site, and one O atom has moved 1.7 Å off its site, and two O have formed a bond of 1.40 Å.", "At a charge of +2, HSE06 leaves a force of 1.4 eV/Å, net of any in the perfect cell, on an atom, so that state might gain up to some tenths of an eV by relaxing.", "At a charge of +3 at least one starting structure didn't settle, or rearranged the whole cell, and is left out.", "HSE06 often makes so wide a gap too narrow, by a few tenths of an eV or, in the widest, by over 2 eV, so levels may lie further from one edge or both than is given, and one just inside the true gap may be missed.", "Another form of this crystal is 1 meV per atom lower, so this one may be unstable to a distortion that this supercell can't hold."], "on_the_method": {"known_error": "This sort of defect wasn't checked systematically, but donors' levels deeper than 0.1 eV were 0.3 eV from measured ones on average, and anion vacancies' 0.5 eV."}}, "run_times": {"this_property": ["Our DFT code, r²SCAN single point (20 atoms, 48 k-points): 9 s on 4 vCPUs (AMD EPYC).", "Our DFT code, HSE06 single point with band energies (20 atoms, 30 k-points, bands at 1 k-point): 46 s on 16 vCPUs (AMD EPYC).", "Our DFT code, r²SCAN single point with band energies (20 atoms, 96 k-points, bands at 4 k-points): 13 s on 4 vCPUs (AMD EPYC).", "Our DFT code, r²SCAN DFPT Γ-point phonons, permittivity and Born charges with their ground state (20 atoms, 48 k-points, further k-points of its own for the field's response): 27 s on 16 vCPUs (AMD EPYC).", "pydefect, finite-size charge corrections, 25 runs: 2 to 3 s each on 4 vCPUs (AMD EPYC), summing to 54 s.", "Its runs, timed or not, include those on the perfect crystal, and the semilocal search for the defect's structures."]}}